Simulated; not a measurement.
{"formula": "CoAl4", "space_group": "Cmmm", "property": "Bader charges", "method": {"name": "r²SCAN, with Bader's analysis of the density", "program": "our DFT code", "known_error": "In our tests on over 100 crystals, our DFT code's and VASP's mean charges of an element differed by 0.01 e in the median, and by about 0.3 e at most, in perchlorates, where our DFT code's match a calculation with all the electrons."}, "notes": ["Sites are numbered by element in the order of the structure's list, and are given only where an element's atoms differ by 0.05 e or more.", "A Bader charge is not an oxidation state: in a salt it's usually smaller, and in an alloy it also counts how the atoms share the space.", "Our own script averages the atoms' charges, and gives any maximum of the density on a bond between two like atoms of a non-metal or metalloid to those atoms.", "Electrons between the atoms, as in an electride, count as an atom's unless the density has a maximum there.", "The remaining notes are on the crystal's structure and ground state.", "r²SCAN puts the magnetic metals Cr, Fe and Co too low in energy beside many of their compounds, so one that has been made can seem unstable, most of all where that element is among its competing phases."], "structure": {"cell": {"a": 4.012, "b": 8.909, "c": 4.178}, "sites": [["Co", "2a", 0, 0, 0], ["Al", "4i", 0, 0.3522, 0], ["Al", "4j", 0, 0.1422, 0.5]], "relaxed_in": "r²SCAN", "starting_structure": "a calculated one from the Alexandria database"}, "values": {"mean_charges_e": {"Co": -4.1, "Al": 1.02}, "charges_of_unlike_sites_e": {"Al1": 1.26, "Al2": 0.79}, "mean_basin_volumes_Å3": {"Co": 29.7, "Al": 11.2}}, "ground_state": {"method": "r²SCAN", "program": "our DFT code", "energy_above_hull_meV_per_atom": 72, "magnetic_order": "none"}, "run_times": {"this_property": ["Our DFT code, r²SCAN single point with Bader charges (5 atoms, 1,152 k-points): 23 s on 4 vCPUs (AMD EPYC)."]}}